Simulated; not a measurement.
{"formula": "KHAs2O6", "space_group": "P2_1/c", "property": "elastic stiffness", "method": {"name": "r²SCAN, from the stresses under strains of about 1% with the atoms relaxed, at 0 K", "program": "dft", "known_error": "In our tests of r²SCAN on semiconductors and insulators without moments, the bulk modulus was typically 6% from the measured one (167 crystals), and the shear modulus 4%, mostly too high (57)."}, "notes": ["The constants are the independent ones, in Voigt's notation, with x along a and y in the plane of a and b.", "The first three moduli are a polycrystal's, as Hill's means of Reuss's and Voigt's bounds, and they give the sound speeds and the Debye temperature. The hydrostatic bulk modulus is a single crystal's, in the limit of zero pressure. The minimum conductivity is Cahill's estimate of what vibrations alone would carry in the same solid fully disordered, at high temperature, and isn't the crystal's.", "An elastically stable crystal can still have unstable vibrations.", "The remaining notes are on the crystal's structure and ground state.", "The gap in r²SCAN is typically 20 to 30% too narrow, by our tests."], "structure": {"cell": {"a": 6.073, "b": 9.722, "c": 9.138, "beta": 94.92}, "sites": [["K", "4e", 0.1068, 0.1922, 0.4734], ["H", "4e", 0.0525, 0.5448, 0.2868], ["As", "4e", 0.3422, 0.6119, 0.7558], ["As", "4e", 0.3876, 0.5986, 0.4163], ["O", "4e", 0.1133, 0.56, 0.8228], ["O", "4e", 0.12, 0.6291, 0.3321], ["O", "4e", 0.2985, 0.686, 0.5861], ["O", "4e", 0.335, 0.0698, 0.9948], ["O", "4e", 0.4663, 0.5179, 0.241], ["O", "4e", 0.4902, 0.7325, 0.8621]], "relaxed_in": "r²SCAN", "starting_structure": "a measured one from the Crystallography Open Database"}, "values": {"bulk_modulus_GPa": 40.9, "shear_modulus_GPa": 19.9, "young_modulus_GPa": 51.3, "poisson_ratio": 0.29, "elastically_stable": true, "elastic_constants_GPa": {"C11": 46.1, "C12": 34.3, "C13": 24.2, "C22": 92.0, "C23": 41.7, "C33": 61.1, "C44": 40.9, "C55": 12.8, "C66": 24.8, "C15": 4.4, "C25": -1.8, "C35": -0.7, "C46": -4.2}, "density_g_per_cm3": 3.53, "hydrostatic_bulk_modulus_GPa": 37.5, "bulk_modulus_bounds_GPa": [37.5, 44.4], "shear_modulus_bounds_GPa": [17.4, 22.3], "universal_anisotropy_index": 1.6, "bulk_over_shear_modulus": 2.06, "young_moduli_along_x_y_z_GPa": [29.5, 53.8, 39.8], "linear_compressibilities_along_x_y_z_per_TPa": [17.2, 0.07, 9.45], "longitudinal_sound_speed_km_per_s": 4.37, "transverse_sound_speed_km_per_s": 2.37, "mean_sound_speed_km_per_s": 2.64, "debye_temperature_K": 331, "minimum_lattice_thermal_conductivity_W_per_m_K": 0.9}, "ground_state": {"method": "r²SCAN", "program": "dft", "energy_above_hull_meV_per_atom": 0, "magnetic_order": "none"}, "run_times": {"this_property": ["r²SCAN relaxation in a fixed cell for the elastic constants, 9 runs (40 atoms, 45 k-points): from 26 s (4 steps) to 56 s (7 steps) on 16 vCPUs, summing to 6.0 min."]}}